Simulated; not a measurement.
{"material": "amorphous SiO₂/largely crystalline HfO₂ with an oxide layer of 50% B and 50% In", "family": "dipole layers between amorphous silica and largely crystalline hafnia", "design": {"dopant": "B", "codopant": "In", "share": 50}, "added_cations_1e14_per_cm2": {"B": 3.63, "In": 3.63}, "method": "Learned potentials made this structure. NEP89 quenched the two films, and PET-MAD relaxed them, and then, with every mass set to 25 u, melted the middle of the stack at 5000 K, held it at 3200 K for 4.5 ps, cooled it to 1400 K in 9 ps and then to 100 K, and relaxed it. r²SCAN at 500 eV (PAW, Γ point, dipole correction) then relaxed it for up to 12 steps, towards 0.12 eV/Å. Atoms tagged 0 stayed where the potentials put them, and those tagged 2 moved as one body. The undoped stacks' and crystalline oxides' values were calculated beforehand in the DFT code, with the same PAW files. A threshold shift is the vacuum step of a blank, which is the same stack with a layer of HfO₂, less this stack's.", "check_against_measurements": "This method missed its check: for six elements, differences between mean shifts were 0.32 V off, where 0.25 was allowed and predicting no change gives 0.44. That supports a large change's direction, and not its size. The other quantities are unchecked. No measured shift was compared for B. No measured shift was compared for In.", "limits": "There is no silicon channel, gate metal or fixed charge, and the layer was put at the interface by hand. The potentials have no explicit long-range electrostatics. PET-MAD's energies favour large dipoles more than r²SCAN's do, so it probably exaggerates differences between layers. The slab's free faces can set its gap. The melt's height is fixed by an assumed volume for each oxide, which the added thickness mostly repeats.", "note": "This is one small glass. Its step scatters from glass to glass by 0.6 to 1.2 V, depending on the layer, so only the mean of many is a prediction. A state's shares are as the DFT code divides it among the atoms, and another division would give other shares.", "zero_of_the_shifts": "The blank only adds HfO₂ to HfO₂, which should shift nothing, yet its vacuum step lies 0.26 ± 0.05 V from that of the stack with no layer, for an unknown cause. So the zero of these shifts is unsure by about that much, and those from the blank were mostly more negative than the measured ones. This layer's mean shift is negative from the blank and positive from the stack with no layer, so the calculation doesn't show which way it moves a threshold.", "threshold_shift_of_all_cells_V": {"mean": -0.071, "standard_error": 0.074, "cells": 126, "mean_from_the_stack_with_no_layer": 0.189}, "r2SCAN": {"vacuum_step_hafnia_less_silica_eV": -1.276, "slab_gap_eV": 3.662, "highest_filled_state_shares": {"O": 0.94, "Si": 0.0, "Hf": 0.02, "In": 0.02, "B": 0.01}, "lowest_empty_state_shares": {"O": 0.56, "Si": 0.04, "Hf": 0.06, "In": 0.32, "B": 0.01}, "threshold_shift_V": -0.549, "largest_force_left_eV_per_angstrom": 0.058, "dopants": {"B": {"effective_coordination_number": 2.99, "oxygen_bond_angstrom": 1.376, "share_of_its_oxygens_on_Si": 0.0, "share_of_its_oxygens_on_Hf": 0.92}, "In": {"effective_coordination_number": 4.79, "oxygen_bond_angstrom": 2.142, "share_of_its_oxygens_on_Si": 0.32, "share_of_its_oxygens_on_Hf": 0.84}}, "Si_O_Si_bridges": 44, "oxygens_on_one_Si": 8, "O_O_bonds": 0}, "structure_from_the_learned_potentials": {"cell_angstrom": [10.5, 10.5, 29.0], "elements": "O Si O O O O O O Si Si O O O Si O O O Si O O Si O O O Si Si O Si Si Si Si O O O O O O Si Si O Si O Si O O O O O Si Si O O O Si O O O Si O O Si O Si O O Si Si O O O O O Hf O O O Hf O O O O O O O O O Hf O Hf O O O O O O O Hf O O O O O Hf O Hf O O O Hf O Hf Hf Hf O O O Hf O Hf Hf O O O Hf Hf O Hf O Hf O O Hf O O O Hf O Hf Hf Hf O Hf O O O In In O In O O In O O O B B O O O O O B B", "tags": "11000011000111110101000110110001100010001001010111000100100101010110100021211122221122221212212211122111121222221212111121122122212211111212211111111111111111111111", "positions_angstrom": [[1.314, 4.469, 11.546], [0.768, 1.198, 9.452], [7.84, 9.416, 5.814], [8.157, 5.403, 7.604], [1.144, 0.239, 6.061], [3.814, 4.537, 5.802], [6.527, 8.966, 10.568], [6.434, 0.956, 9.96], [5.002, 1.686, 6.337], [2.759, 5.348, 6.764], [5.724, 2.92, 5.591], [3.747, 0.046, 12.37], [4.189, 9.951, 9.837], [3.041, 9.991, 10.986], [8.023, 5.214, 14.053], [6.155, 7.42, 12.629], [7.448, 3.324, 9.112], [8.228, 5.053, 12.464], [1.737, 1.59, 8.183], [2.509, 8.539, 11.517], [8.158, 5.497, 5.976], [0.932, 2.723, 5.863], [3.029, 6.828, 6.183], [9.565, 4.765, 9.919], [9.483, 7.845, 11.744], [9.995, 9.21, 8.867], [9.884, 8.444, 10.288], [10.43, 3.874, 11.012], [6.322, 9.556, 6.38], [4.019, 7.942, 6.798], [8.679, 4.283, 8.654], [5.258, 5.761, 10.158], [8.733, 6.416, 11.742], [1.177, 5.092, 6.663], [6.14, 9.698, 7.998], [0.122, 8.522, 5.818], [1.789, 9.443, 13.955], [4.744, 5.787, 8.66], [5.435, 4.437, 6.045], [9.903, 0.354, 8.916], [5.356, 4.534, 11.224], [5.652, 0.36, 5.72], [0.051, 3.935, 6.441], [4.255, 0.537, 14.844], [9.838, 3.474, 7.836], [5.126, 3.189, 10.323], [8.956, 8.503, 7.854], [1.755, 0.343, 10.466], [1.807, 8.139, 12.95], [6.119, 2.388, 9.277], [4.578, 7.365, 8.235], [5.369, 8.294, 5.966], [9.338, 4.465, 5.487], [6.836, 8.817, 12.161], [8.583, 6.984, 5.576], [2.973, 9.179, 6.708], [0.192, 2.413, 10.342], [1.333, 9.26, 6.665], [5.412, 1.902, 7.882], [4.309, 4.896, 12.435], [9.041, 8.372, 6.232], [6.198, 10.053, 13.028], [1.845, 1.586, 6.563], [8.426, 8.882, 12.398], [5.596, 4.886, 7.607], [4.699, 10.075, 13.625], [5.81, 10.002, 9.558], [3.397, 1.702, 6.154], [0.289, 7.688, 12.677], [3.217, 5.222, 8.347], [0.969, 8.95, 8.222], [6.674, 5.241, 5.346], [6.415, 7.802, 23.227], [1.631, 1.828, 19.017], [10.372, 6.063, 23.6], [3.018, 3.166, 14.878], [7.732, 2.359, 17.784], [9.3, 2.462, 19.916], [2.313, 9.56, 23.648], [5.118, 9.551, 23.597], [2.632, 4.304, 21.824], [10.412, 4.315, 21.637], [4.594, 10.353, 17.784], [9.982, 3.894, 17.079], [2.314, 6.054, 23.642], [7.888, 0.805, 21.836], [6.414, 0.802, 23.224], [7.56, 9.556, 23.654], [6.041, 4.416, 19.593], [10.419, 0.806, 21.64], [6.224, 2.749, 16.575], [10.364, 2.567, 23.591], [2.638, 0.804, 21.832], [6.574, 9.486, 20.114], [5.169, 7.796, 21.639], [7.89, 7.809, 21.843], [2.254, 0.444, 15.158], [6.755, 7.958, 17.962], [7.323, 0.347, 18.455], [5.161, 4.301, 21.631], [2.308, 2.558, 23.642], [4.583, 8.596, 14.458], [5.339, 0.655, 19.482], [1.026, 9.607, 19.48], [1.485, 3.728, 16.523], [10.42, 7.82, 21.648], [3.142, 2.61, 17.414], [7.884, 4.31, 21.831], [3.752, 6.053, 22.114], [7.555, 2.556, 23.642], [9.002, 6.059, 22.127], [1.164, 4.308, 23.22], [4.721, 6.606, 13.686], [5.167, 0.798, 21.636], [5.215, 5.438, 15.12], [5.117, 6.047, 23.592], [5.54, 7.652, 19.589], [9.723, 1.076, 17.611], [2.747, 9.16, 18.423], [2.962, 5.875, 18.331], [5.113, 2.554, 23.59], [2.844, 5.222, 16.44], [4.114, 7.695, 17.881], [1.17, 7.809, 23.23], [1.165, 0.808, 23.225], [4.017, 6.164, 20.038], [3.754, 9.555, 22.119], [7.56, 6.052, 23.652], [8.998, 2.56, 22.117], [6.705, 6.19, 20.044], [10.37, 9.567, 23.611], [3.748, 2.555, 22.113], [6.396, 2.38, 19.453], [9.513, 6.205, 19.968], [7.772, 4.221, 18.508], [0.032, 0.874, 19.497], [1.564, 7.38, 18.52], [6.41, 4.303, 23.219], [4.602, 3.856, 16.181], [9.006, 9.559, 22.131], [2.639, 7.807, 21.836], [10.245, 7.909, 19.292], [4.805, 4.715, 18.055], [1.484, 4.544, 18.57], [0.684, 4.466, 14.768], [5.494, 9.029, 16.447], [9.924, 4.371, 19.195], [9.353, 3.851, 12.272], [2.22, 4.524, 13.357], [6.845, 4.52, 11.817], [7.515, 8.872, 15.988], [9.2, 4.015, 15.094], [0.693, 1.7, 15.772], [3.84, 2.214, 19.733], [9.136, 8.076, 17.661], [9.926, 1.556, 16.345], [2.894, 2.263, 18.733], [2.124, 9.941, 16.735], [8.966, 9.701, 19.87], [8.783, 2.034, 15.744], [3.936, 9.528, 20.039], [2.648, 6.81, 13.496], [7.664, 9.965, 19.432], [7.87, 8.288, 17.167]]}, "structure_after_r2SCAN": {"cell_angstrom": [10.5, 10.5, 29.0], "elements": "O Si O O O O O O Si Si O O O Si O O O Si O O Si O O O Si Si O Si Si Si Si O O O O O O Si Si O Si O Si O O O O O Si Si O O O Si O O O Si O O Si O Si O O Si Si O O O O O Hf O O O Hf O O O O O O O O O Hf O Hf O O O O O O O Hf O O O O O Hf O Hf O O O Hf O Hf Hf Hf O O O Hf O Hf Hf O O O Hf Hf O Hf O Hf O O Hf O O O Hf O Hf Hf Hf O Hf O O O In In O In O O In O O O B B O O O O O B B", "tags": "11000011000111110101000110110001100010001001010111000100100101010110100021211122221122221212212211122111121222221212111121122122212211111212211111111111111111111111", "positions_angstrom": [[1.29, 4.495, 11.488], [0.744, 1.217, 9.438], [7.84, 9.416, 5.814], [8.157, 5.403, 7.604], [1.144, 0.239, 6.061], [3.814, 4.537, 5.802], [6.586, 8.93, 10.473], [6.468, 0.958, 9.954], [5.002, 1.686, 6.337], [2.759, 5.348, 6.764], [5.724, 2.92, 5.591], [3.703, 0.246, 12.288], [4.219, 9.994, 9.821], [3.045, 10.062, 10.934], [8.007, 5.338, 13.976], [6.211, 7.413, 12.542], [7.448, 3.324, 9.112], [8.194, 5.142, 12.397], [1.737, 1.59, 8.183], [2.596, 8.595, 11.483], [8.158, 5.497, 5.976], [0.932, 2.723, 5.863], [3.029, 6.828, 6.183], [9.546, 4.783, 9.911], [9.509, 7.891, 11.733], [9.995, 9.21, 8.867], [9.914, 8.469, 10.282], [10.406, 3.89, 10.993], [6.322, 9.556, 6.38], [4.019, 7.942, 6.798], [8.679, 4.283, 8.654], [5.262, 5.768, 10.147], [8.758, 6.464, 11.663], [1.177, 5.092, 6.663], [6.14, 9.698, 7.998], [0.122, 8.522, 5.818], [1.832, 9.596, 13.818], [4.744, 5.787, 8.66], [5.435, 4.437, 6.045], [9.903, 0.354, 8.916], [5.34, 4.532, 11.194], [5.652, 0.36, 5.72], [0.051, 3.935, 6.441], [4.402, 0.582, 14.731], [9.838, 3.474, 7.836], [5.119, 3.181, 10.305], [8.956, 8.503, 7.854], [1.734, 0.369, 10.441], [1.838, 8.239, 12.907], [6.125, 2.383, 9.272], [4.578, 7.365, 8.235], [5.369, 8.294, 5.966], [9.338, 4.465, 5.487], [6.866, 8.814, 12.071], [8.583, 6.984, 5.576], [2.973, 9.179, 6.708], [0.153, 2.419, 10.34], [1.333, 9.26, 6.665], [5.412, 1.902, 7.882], [4.271, 4.909, 12.372], [9.041, 8.372, 6.232], [6.178, 10.097, 12.808], [1.845, 1.586, 6.563], [8.443, 8.921, 12.371], [5.596, 4.886, 7.607], [4.707, 10.153, 13.443], [5.837, 10.011, 9.545], [3.397, 1.702, 6.154], [0.324, 7.762, 12.642], [3.217, 5.222, 8.347], [0.969, 8.95, 8.222], [6.674, 5.241, 5.346], [6.254, 8.02, 22.876], [1.465, 2.177, 18.745], [10.21, 6.282, 23.249], [2.899, 3.004, 14.639], [7.78, 2.576, 17.548], [9.145, 2.634, 19.537], [2.152, 9.778, 23.296], [4.957, 9.77, 23.245], [2.47, 4.523, 21.472], [10.251, 4.534, 21.286], [4.508, 10.616, 17.523], [9.782, 3.796, 16.884], [2.152, 6.272, 23.29], [7.726, 1.024, 21.485], [6.252, 1.021, 22.872], [7.398, 9.774, 23.302], [5.949, 4.628, 19.271], [10.257, 1.025, 21.289], [6.197, 2.899, 16.384], [10.202, 2.785, 23.24], [2.476, 1.023, 21.481], [6.468, 9.709, 19.795], [5.007, 8.015, 21.287], [7.729, 8.028, 21.491], [2.304, 0.776, 14.841], [6.661, 8.238, 17.65], [7.236, 0.574, 18.139], [5.0, 4.52, 21.28], [2.146, 2.777, 23.291], [4.538, 8.669, 14.207], [5.276, 0.903, 19.186], [0.948, 9.827, 19.164], [1.343, 3.77, 16.347], [10.259, 8.039, 21.296], [3.063, 2.749, 17.172], [7.723, 4.529, 21.479], [3.59, 6.272, 21.763], [7.393, 2.774, 23.291], [8.841, 6.278, 21.775], [1.003, 4.526, 22.869], [4.717, 6.673, 13.566], [5.006, 1.016, 21.284], [5.197, 5.474, 14.956], [4.955, 6.266, 23.241], [5.391, 7.897, 19.242], [9.684, 1.076, 17.292], [2.653, 9.395, 18.069], [2.872, 6.125, 17.884], [4.951, 2.773, 23.238], [2.76, 5.225, 16.063], [4.003, 7.928, 17.47], [1.008, 8.028, 22.879], [1.003, 1.027, 22.874], [3.811, 6.428, 19.654], [3.592, 9.773, 21.768], [7.398, 6.271, 23.3], [8.836, 2.778, 21.766], [6.525, 6.43, 19.727], [10.208, 9.786, 23.26], [3.587, 2.774, 21.761], [6.342, 2.603, 19.209], [9.395, 6.445, 19.621], [7.678, 4.476, 18.236], [-0.063, 1.06, 19.173], [1.452, 7.626, 18.09], [6.248, 4.522, 22.868], [4.545, 3.888, 15.966], [8.845, 9.778, 21.78], [2.477, 8.026, 21.484], [10.156, 8.123, 18.929], [4.673, 4.875, 17.757], [1.331, 4.837, 18.185], [0.604, 4.562, 14.628], [5.446, 9.405, 16.149], [9.814, 4.593, 18.916], [9.316, 3.898, 12.256], [2.197, 4.63, 13.29], [6.836, 4.544, 11.765], [7.429, 9.078, 15.646], [9.148, 3.938, 14.796], [0.569, 1.814, 15.434], [3.716, 2.435, 19.476], [9.042, 8.267, 17.312], [9.828, 1.563, 16.024], [2.773, 2.478, 18.492], [2.105, 10.371, 16.475], [8.858, 9.89, 19.532], [8.663, 2.009, 15.437], [3.821, 9.714, 19.698], [2.638, 6.878, 13.433], [7.559, 10.167, 19.096], [7.777, 8.5, 16.831]]}, "run_times": ["melt and quench of 2 cells with the learned potential PET-MAD, 64 runs (164 atoms): 2,041 to 6,182 s each on 4 vCPUs (AMD EPYC, Intel Xeon).", "r²SCAN relaxation, 128 runs (164 atoms): 115 to 1,090 s each on 16 vCPUs (AMD EPYC, Intel Xeon).", "HSE06 single point, 4 runs (164 atoms): 442 to 849 s each on 16 vCPUs (AMD EPYC, Intel Xeon)."]}